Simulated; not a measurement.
{"material": "amorphous In₇₄Ga₂₆ oxide", "family": "amorphous oxide semiconductors", "design": {"base": "In", "second": "Ga", "second_percent": 26, "third": null, "third_percent": 0, "fourth": null, "fourth_percent": 0}, "nominal_atomic_percent": {"Ga": 10.4, "In": 29.6, "O": 60.0}, "method": "One cell of this glass, which learned potentials quenched from the melt and DFT then relaxed. One cell's values scatter about the glass's. Springs kept the hot anions from pairing. So fast a quench leaves more disorder than a real glass has, and the composition may really crystallise or unmix. VASP then calculated the cells in r²SCAN+rVV10 at one k-point, without spin. A cell counts as relaxed if no force is over 0.15 eV/Å. A learned potential proposes how the ions follow a strain or a field, and directions in which it slides are pinned. That can leave one cell's modulus a fifth too high. The moduli are Voigt's averages, an upper bound. Neighbours are counted within 1.32 times the cation's usual distance to its three nearest anions, and their means are over the cations. The mean bond length averages each kind of bond's median. The formation energy is from the elements' crystals and molecules, whose runs had their own cutoff and k-meshes, with no correction. The electrons' responses are plain r²SCAN's. ε∞ is from our DFT code, by perturbation theory on a 3×3×3 mesh, with the cells as VASP had relaxed them. The ions' part of κ is VASP's, with Born charges from a finite field at one k-point. The spectrum is VASP's, of independent electrons on a 3×3×3 mesh, with the empty bands raised by HSE06's shift. Tauc's line is fitted where α is 30,000 to 200,000 per cm, and no gap is given where it ends well below the cells' lowest transitions. The index is at 633 nm, from our DFT code's ε∞, with that spectrum's dispersion.", "check_against_measurements": {"summary": "Against measurements on dense films and bulk glasses of oxides and oxynitrides, this method's mean error, and its root-mean-square error in a change, were: density 1% low and 5% (45 cases); Young's modulus 18% low and 21% (29 cases); index 1% high and 3% (34 cases); dielectric constant κ 3% low and 37% (76 cases); Tauc gap 13% low and 23% (31 cases, and 1 with no value). Over amorphous materials of all sorts, they were 1% high and 2% for 50 bond lengths, and 1% high and 13% for 53 coordination numbers. No formation energy or thermal conductivity was compared. Those cases had ε∞ from VASP's finite field at one k-point, so the index and κ with our DFT code's ε∞ haven't been compared with measurements.", "properties": {"density": {"bar": "met", "least_change_taken_as_resolved": "12%"}, "Young's modulus": {"bar": "missed, with an error in a change of 21% (23% among films), against a bar of 11% and 64% for predicting no change", "least_change_taken_as_resolved": "26%"}, "refractive index": {"bar": "missed, with an error in a change of 4.1% among films, against a bar of 3.5% and 19% for predicting no change", "least_change_taken_as_resolved": "7%"}, "dielectric constant κ": {"bar": "missed, with an error in a change of 37% (45% among films), against a bar of 15% and 90% for predicting no change", "least_change_taken_as_resolved": "57%"}, "mean bond length": {"bar": "missed, with an error in a change of 2.7% among films, against a bar of 2% and 22% for predicting no change", "least_change_taken_as_resolved": "4%"}, "mean coordination number": {"bar": "missed, with an error in a change of 13% (15% among films), against a bar of 10% and 69% for predicting no change", "least_change_taken_as_resolved": "17%"}}}, "atoms_in_the_cell": {"Ga": 10, "In": 30, "O": 60}, "density_g_per_cm3": 6.572, "youngs_modulus_gpa": 108.876, "mean_coordination": 5.475, "mean_bond_length_angstrom": 2.123, "formation_energy_ev_per_atom": -1.817, "static_dielectric_constant": 16.097, "refractive_index": 2.157, "bulk_modulus_gpa": 78.211, "shear_modulus_gpa": 42.932, "electronic_dielectric_constant": 4.376, "hse06_gap_between_levels_at_gamma_ev": 2.273, "failures": [], "structure_from_the_learned_potential": {"cubic_cell_side_angstrom": 10.916, "positions_angstrom": {"Ga": [[5.484, 3.305, 3.831], [10.451, 1.572, 2.226], [10.273, 5.641, 5.732], [4.175, 1.687, 9.596], [8.729, 10.131, 10.843], [3.329, 10.084, 6.4], [0.533, 5.734, 2.463], [3.489, 4.639, 5.821], [4.698, 6.368, 3.572], [10.397, 2.866, 8.046]], "In": [[8.668, 8.048, 8.075], [6.514, 9.055, 5.315], [0.892, 0.538, 9.871], [6.235, 10.158, 8.445], [6.271, 2.321, 6.646], [0.875, 8.275, 8.68], [9.339, 0.168, 7.335], [3.135, 1.524, 1.824], [4.287, 7.507, 7.635], [1.101, 9.481, 1.522], [7.142, 8.192, 2.394], [2.886, 6.531, 0.491], [8.63, 5.081, 8.444], [5.434, 4.613, 8.669], [9.399, 9.46, 3.864], [3.947, 9.555, 3.076], [0.912, 0.223, 4.543], [0.303, 3.872, 0.053], [6.226, 7.211, 10.512], [7.729, 1.944, 9.98], [8.122, 4.529, 2.508], [9.241, 2.401, 4.785], [1.559, 5.25, 8.034], [4.933, 4.072, 0.924], [7.21, 5.817, 5.594], [2.384, 2.085, 7.309], [1.681, 7.577, 5.122], [6.936, 1.039, 2.536], [4.281, 9.836, 0.091], [9.563, 7.017, 0.53]], "O": [[0.351, 9.455, 10.408], [8.846, 6.498, 6.662], [5.382, 8.093, 3.632], [7.01, 6.326, 8.858], [7.138, 1.126, 8.093], [0.385, 1.275, 7.877], [8.825, 2.343, 2.669], [5.144, 10.248, 6.578], [1.946, 6.713, 9.528], [9.813, 6.701, 9.422], [3.958, 3.157, 2.793], [6.357, 3.495, 10.21], [2.497, 0.026, 0.371], [0.491, 9.021, 4.227], [9.425, 0.457, 9.59], [9.751, 0.199, 5.192], [8.116, 7.747, 4.248], [5.774, 8.659, 0.944], [2.806, 0.712, 8.778], [2.608, 8.741, 7.455], [5.385, 0.389, 10.024], [7.599, 6.329, 1.278], [5.855, 7.29, 6.301], [7.342, 10.15, 3.578], [3.599, 2.691, 0.087], [2.48, 0.654, 5.825], [10.429, 10.661, 2.333], [3.302, 6.093, 4.729], [4.717, 3.359, 5.519], [0.457, 5.974, 4.25], [3.025, 8.485, 1.381], [8.871, 8.844, 1.281], [0.439, 7.383, 1.592], [0.304, 2.146, 3.835], [3.22, 8.961, 4.912], [8.894, 4.626, 4.595], [9.056, 2.267, 6.828], [7.737, 9.582, 6.948], [4.915, 0.257, 2.149], [4.927, 8.576, 9.271], [6.834, 2.098, 4.595], [4.634, 5.716, 10.303], [1.14, 3.529, 9.116], [1.951, 3.862, 6.402], [9.969, 4.96, 1.492], [6.488, 3.246, 2.136], [3.786, 5.498, 7.519], [0.456, 1.918, 0.676], [6.13, 5.189, 3.928], [10.398, 4.546, 7.267], [7.782, 0.635, 0.689], [10.345, 9.227, 7.619], [0.765, 6.741, 6.776], [2.25, 10.866, 2.948], [7.696, 9.033, 9.689], [9.342, 3.418, 9.588], [4.515, 2.702, 8.066], [6.956, 4.288, 7.159], [1.694, 4.929, 1.259], [4.364, 5.903, 1.874]]}}, "structure_relaxed_by_dft": {"cubic_cell_side_angstrom": 10.883, "positions_angstrom": {"Ga": [[5.446, 3.275, 3.794], [10.431, 1.601, 2.204], [10.243, 5.609, 5.716], [4.174, 1.643, 9.534], [8.928, 10.065, 10.841], [3.283, 10.119, 6.534], [0.561, 5.666, 2.456], [3.464, 4.643, 5.755], [4.683, 6.367, 3.536], [10.369, 2.833, 8.022]], "In": [[8.621, 8.011, 8.05], [6.468, 9.065, 5.318], [0.886, 0.523, 9.806], [6.259, 10.117, 8.488], [6.267, 2.297, 6.624], [0.796, 8.207, 8.697], [9.301, 0.166, 7.304], [3.02, 1.548, 1.76], [4.258, 7.511, 7.619], [1.073, 9.426, 1.57], [7.1, 8.144, 2.406], [2.845, 6.527, 0.52], [8.598, 5.046, 8.42], [5.411, 4.597, 8.615], [9.354, 9.437, 3.79], [3.896, 9.59, 3.154], [0.906, 0.253, 4.558], [0.338, 3.866, 0.022], [6.192, 7.143, 10.502], [7.733, 1.922, 9.985], [8.086, 4.499, 2.488], [9.18, 2.39, 4.756], [1.567, 5.235, 8.002], [4.9, 4.048, 0.89], [7.189, 5.831, 5.553], [2.385, 2.126, 7.274], [1.656, 7.581, 5.092], [6.896, 1.014, 2.474], [4.283, 9.802, 0.146], [9.541, 6.959, 0.538]], "O": [[0.14, 9.437, 10.453], [8.822, 6.469, 6.651], [5.332, 8.104, 3.642], [7.006, 6.327, 8.827], [7.125, 1.123, 8.101], [0.414, 1.254, 7.781], [8.793, 2.361, 2.627], [5.123, 10.245, 6.629], [1.903, 6.673, 9.534], [9.818, 6.672, 9.392], [3.912, 3.144, 2.75], [6.37, 3.496, 10.162], [2.437, 10.841, 0.31], [0.506, 9.004, 4.088], [9.474, 0.539, 9.545], [9.711, 0.184, 5.155], [8.069, 7.714, 4.264], [5.785, 8.619, 0.937], [2.836, 0.64, 8.661], [2.569, 8.744, 7.56], [5.396, 0.39, 10.048], [7.562, 6.271, 1.27], [5.828, 7.289, 6.29], [7.288, 10.128, 3.571], [3.569, 2.666, 0.037], [2.496, 0.7, 5.788], [10.342, 10.659, 2.242], [3.257, 6.101, 4.663], [4.698, 3.351, 5.493], [0.439, 5.978, 4.229], [3.023, 8.468, 1.456], [8.884, 8.75, 1.386], [0.53, 7.297, 1.516], [0.289, 2.165, 3.839], [3.179, 8.992, 5.0], [8.862, 4.607, 4.575], [9.004, 2.263, 6.804], [7.708, 9.561, 6.936], [4.85, 0.261, 2.106], [4.939, 8.546, 9.268], [6.814, 2.073, 4.571], [4.586, 5.688, 10.23], [1.197, 3.469, 9.061], [1.913, 3.879, 6.333], [9.953, 4.927, 1.482], [6.448, 3.206, 2.099], [3.761, 5.497, 7.463], [0.578, 1.934, 0.706], [6.106, 5.171, 3.897], [10.378, 4.527, 7.265], [7.847, 0.576, 0.687], [10.307, 9.205, 7.598], [0.764, 6.739, 6.754], [2.201, 10.881, 2.928], [7.779, 9.023, 9.704], [9.358, 3.417, 9.588], [4.505, 2.692, 8.022], [6.933, 4.279, 7.121], [1.739, 4.847, 1.267], [4.387, 5.907, 1.825]]}}, "run_times": ["r²SCAN response to a field in our DFT code, 4 runs (100 atoms): 26 to 32 s each on one H100."]}